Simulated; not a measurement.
{"formula": "BaZrS3", "space_group": "Pnma", "property": "point defect", "of": {"defect": "F on S's site", "site": ["S", "4c", 0.4951, 0.25, 0.5633]}, "method": {"name": "HSE06 supercell at one k-point, with the atoms held where r²SCAN+rVV10 left them after a search in PBEsol, and corrected for its size", "program": "VASP 6.6.1, with our DFT code for the band gap and the permittivities, and pydefect 0.10.1 for the correction", "known_error": "Twenty donors' levels were 0.13 eV from measured ones on average, but the eight deeper than 0.1 eV were 0.3 off and the worst 1.2."}, "notes": ["Only the nearest neighbours are listed, so longer bonds may be left out.", "A shallow level's depth isn't the hybrid's own, since the model takes its mass and permittivity from the study in r²SCAN.", "The remaining notes are on the crystal's structure and ground state.", "The gap in r²SCAN+rVV10 is typically 20 to 30% too narrow, by our tests."], "caution": "Some of these results are doubtful; see the notes after them.", "values": {"host_band_gap_eV": 1.81, "stable_charges": [1, 0], "transition_levels": [{"charges": "+1/0", "above_valence_band_eV": 1.81, "below_conduction_band_eV": 0.0, "kind": "shallow donor"}]}, "structure": {"cell": {"a": 7.098, "b": 9.993, "c": 7.011}, "sites": [["Ba", "4c", 0.0467, 0.25, 0.4902], ["Zr", "4a", 0, 0, 0], ["S", "4c", 0.4951, 0.25, 0.5633], ["S", "8d", 0.2105, 0.533, 0.7105]], "relaxed_in": "r²SCAN+rVV10", "starting_structure": "a calculated one from the Materials Project"}, "ground_state": {"method": "r²SCAN+rVV10", "program": "our DFT code", "energy_above_hull_meV_per_atom": 0, "magnetic_order": "none"}, "notes_on_the_results": {"notes": ["Charges from +1 to −1 were calculated, in a supercell of 60 atoms whose images lie 10.0 Å apart. There, at one mean-value k-point, away from Γ, VASP relaxed ten defect structures with PBEsol, and then, with r²SCAN+rVV10, the best at each charge that the defect held. A relaxation stops, often at its first step in the second functional, once it is predicted to gain under 4 meV more in the first or 8 meV in the second, and that gain is counted. One that runs out of steps may have up to 50 meV left. The size correction (after Kumagai and Oba) uses a static permittivity of 59 to 66 by axis. Of two sites it is on the one that is lowest at a charge of +1, by 0.09 eV in PBEsol. Its other charges were started only there, and on another site its levels may differ.", "VASP then ran HSE06 on two of the defect's structures and on the perfect cell, with the atoms held. Those are the states that were stable in r²SCAN or might become so, and the hybrid hasn't tested any other charge. The valence-band top is the perfect cell's highest level, moved by r²SCAN's step from its k-point to the true top, and the gap of 1.8 eV is HSE06's by our DFT code.", "As the Fermi level rises through the gap, the defect's charge goes from +1 to 0. (+1/0) is shallow: no deeper state of its electron was found, and a hydrogen-like model with a calculated band mass of 0.36 free-electron masses binds it by under 0.01 eV. No negative state was found to be stable in the gap.", "Counting from the valence-band top, the study from r²SCAN+rVV10's energies, in the same gap, has (+1/0) shallow, under 0.01 eV from the conduction-band bottom by a hydrogen-like model.", "At a charge of +1, it has 1 Zr at 2.06 Å and 2 Ba at 2.98 to 3.05 Å, where S had 2 Zr at 2.54 Å and 2 Ba at 3.15 to 3.22 Å (of which 1 Zr is now 3.14 Å away), and lies 0.4 Å off the site.", "In HSE06 some of the charge is in a band at a charge of 0, so that state is left out.", "At a charge of −1 the extra electrons spread widely from each of the search's usual starting structures that settled in PBEsol, whose conduction band lies too low. So three distorted starting structures were relaxed again at a k-point where that band lies 0.60 eV higher. None gave a settled structure with those electrons localised in the gap. A DX centre isn't ruled out.", "These further numbers aren't settled. A state at a charge of 0 isn't counted, since some of the charge is in a band. If it is counted, then by HSE06's own states, at +1 and 0, (+1/0) lies 0.34 eV inside the conduction band. The energy of so spread an electron depends on the cell. At its one k-point, the perfect crystal's lowest empty level lies 0.52 eV above the conduction-band bottom, and the electron gains up to 0.09 eV by exchange with itself."]}, "run_times": {"this_property": ["Our DFT code, r²SCAN single point, 2 runs (20 atoms): 14 s (24 k-points) and 29 s (90 k-points) on 4 vCPUs (Intel Xeon 6975P-C).", "Our DFT code, r²SCAN single point with band energies, 4 runs (20 atoms): from 12 s (32 k-points, bands at 4 k-points) to 36 s (24 k-points, bands at 57 k-points) on 4 vCPUs, summing to 1.8 min.", "Our DFT code, HSE06 single point with band energies (20 atoms, 32 k-points, bands at 4 k-points): 2.2 min on 32 vCPUs (AMD EPYC).", "Our DFT code, r²SCAN DFPT Γ-point phonons, permittivity and Born charges with their ground state (20 atoms, 72 k-points, further k-points of its own for the field's response): 2.7 min on 16 vCPUs (AMD EPYC).", "pydefect, finite-size charge corrections, 12 runs: 2 to 4 s each on 4 vCPUs (AMD EPYC), summing to 37 s.", "Its runs, timed or not, include those on the perfect crystal, and the semilocal search for the defect's structures."]}}